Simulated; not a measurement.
{"formula": "Nb0.233Ta0.767C", "space_group": "Fm-3m", "property": "random alloy", "of": {"alloy": "Nb1-xTaxC", "x": 0.767}, "method": {"name": "r²SCAN on a special quasirandom cell of 60 atoms, at 0 K and without the entropy of mixing", "program": "The DFT code, and icet 4.0 for the arrangement", "known_error": "We have no test on such alloys, and in our tests on eight alloys of two metals, the mixing energy missed the measured or fitted one by 17 meV per atom on average, and by 48 in Cu–Au."}, "notes": ["Neither end member was found to have moments, and the cell was calculated without spin.", "The distances are means over each shared site's 6 nearest atoms.", "The formation energy is relative to bcc Nb, bcc Ta and graphite.", "Our list of phases has no other structure of this formula, so none was compared."], "caution": "Some of these results are doubtful; see the notes after them.", "values": {"mixing_energy_meV_per_atom": -3.2, "interaction_parameter_eV_per_shared_site": -0.036, "formation_energy_eV_per_atom": -0.679, "density_g_per_cm3": 12.85, "volume_Å3_per_atom": 11.14, "volume_above_vegards_law_percent": 0.0, "mean_nearest_neighbour_distances_Å": {"Nb–C": 2.25, "Ta–C": 2.23}}, "structure": {"cell": {"a": 4.467}, "sites": [[{"Nb": 0.233, "Ta": 0.767}, "4a", 0, 0, 0], ["C", "4b", 0.5, 0.5, 0.5]], "relaxed_in": "r²SCAN", "starting_structure": "one between the relaxed NbC and TaC, both begun in the structure of NbC, which is a measured one from the Crystallography Open Database"}, "ground_state": {"method": "r²SCAN", "program": "dft", "energy_above_hull_meV_per_atom": 8}, "notes_on_the_results": {"notes": ["By a learned potential, NbC would distort in this structure and gain 1 meV per atom. Its energy and volume leave that out, while the alloy's cell was free to distort, so the mixing energy may be too low, and the departure from Vegard's law may be the distortion's.", "Among measured and predicted phases the hull is of TaC (Fm-3m) and TaNbC2 (P6_3/mmc), and lies 11 meV per atom below the end members in this structure, from which the mixing energy is taken.", "The mixing energy takes the end members on the cell's own k-points, and would be −2.7 meV per atom with them on their usual meshes. In our tests on small cells of metals, the k-points left errors of up to 4 meV per atom in the mixing energy.", "The structure is the supercell's average, in NbC's symmetry, and the atoms lie up to 0.03 Å from its sites. A learned potential took the relaxation's first steps, and DFT finished it."]}, "run_times": {"this_property": ["r²SCAN single point, 10 runs (2 atoms): from 2 s (13×13×13 k-mesh, spin-polarised, light settings) to 11 s (4,500 k-points) on 4 vCPUs (AMD EPYC), summing to 48 s.", "r²SCAN single point (60 atoms, 150 k-points): 3.0 min on 16 vCPUs (AMD EPYC).", "r²SCAN relaxation, 4 runs (2 atoms): from 3 s (21×21×21 k-mesh, 2 steps) to 6 s (16×16×16 k-mesh, 4 steps) on 4 vCPUs (AMD EPYC), summing to 18 s.", "r²SCAN relaxation (60 atoms, 64 k-points, 5 steps): 2.4 min on 16 vCPUs (AMD EPYC).", "r²SCAN single point with band energies, 2 runs (2 atoms, bands at 298 k-points): 3 s (12×12×12 k-mesh) and 5 s (2,000 k-points) on 4 vCPUs (AMD EPYC).", "The learned potential PET-MAD, first guess at the structure, which DFT may not use (2 atoms): 10 s on 4 vCPUs (Intel Xeon).", "The learned potential PET-MAD, relaxations of the shaken end members, with the choice of their supercell (60 atoms): 36 s on 4 vCPUs (Intel Xeon).", "icet and the learned potential PET-MAD, search for a special quasirandom structure, and its relaxation to start DFT from (60 atoms): 55 s on 4 vCPUs (AMD EPYC).", "Together these used 99 vCPU-minutes.", "Its runs, timed or not, include those on its pure end members."]}}